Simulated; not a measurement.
{"material": "P-6m2 LiPd(10-11) on P6₃/mmc Tm(10-11)", "family": "joints between two conductors", "design": {"substrate": "Tm", "film": "LiPd", "fit": 1}, "method": "One abrupt interface between two stoichiometric slabs in vacuum, at 0 K, with the film strained to the substrate. Indices are on the axes of each space group's standard setting. Each crystal was relaxed beforehand in r²SCAN+rVV10 in VASP. The learned potential PET-MAD ranked its faces and endings, and with D3 chose the arrangement, and but for magnetic metals and some other magnets set the film's thinning and inner displacements and each slab's far face, which DFT holds as they are. r²SCAN+rVV10 in our DFT code (PAW, 480 eV, dipole correction) relaxed up to 6 Å on each side of the interface, and the same atoms of each slab alone, for up to three pairs of endings. The values are those of the pair with the highest work of separation less the cost of its two cuts, which is the potential's less what the bare slabs gain in DFT.", "check_against_measurements": {"summary": "The works were compared with published values for 30 pairs. The 6 pairs of solid elements, whose values rest on estimated surface energies, were 0.27 J/m² off (root mean square), but the 24 of a metal on a carbide, nitride or boride, mostly measured as liquid drops and then raised by 28% (the median by which the solid metals' calculated surface energies exceed their liquids' measured surface tensions), were 1.3 J/m² too high on average, and their differences hardly beat predicting none (1.15 against 1.26 J/m²). The work functions of 41 faces, nearly all of elements, were 0.31 eV off, and 0.11 eV too low on average. Works between other compounds, and the distance, are unchecked. About a fifth of the library was added after this comparison: most of its magnets, ordered alloys and semimetals, every crystal of over 24 atoms, and those with Pr, Nd or a noble gas.", "properties": {"work of separation": {"bar": "missed, with an error in a change of 1.18 J/m², against a bar of 0.45 and 1.44 for predicting no change", "least_change_taken_as_resolved": "1.45 J/m²"}, "contact potential": {"bar": "missed, with an error in a change of 0.41 eV, against a bar of 0.30 and 0.82 for predicting no change", "least_change_taken_as_resolved": "0.45 eV"}}}, "known_limit": "Where our DFT code holds a lanthanide's 4f shell in the core, it uses pslibrary's PAW files with an added f projector. That projector was set by agreement with VASP, so a repeat in VASP isn't wholly independent.", "warnings": ["The 4f electrons of Tm are held in the core, as for a trivalent atom, by pslibrary's PAW files with an added f projector that was set by agreement with VASP.", "Nothing tests how far the two crystals would react in time, or whether this interface could be grown. Other faces, endings or oxygen contents can give very different values."], "caution": "Some of these results are doubtful; see the notes after them.", "substrate": {"formula": "Tm", "space_group": "P6_3/mmc", "lattice_lengths_A": [3.548, 3.548, 5.491], "face": "(10-11)", "cells_in_the_ending": 1, "outer_planes_before_relaxing": "Tm, Tm at 0.4 Å, Tm at 2.7 Å", "bare_work_function_eV": 3.34}, "film": {"formula": "LiPd", "space_group": "P-6m2", "lattice_lengths_A": [2.76, 2.76, 4.127], "face": "(10-11)", "cells_in_the_ending": 1, "outer_planes_before_relaxing": "Li, Pd at 0.3 Å, Li at 2.1 Å, Pd at 2.4 Å", "on_the_relaxed_bare_face": "each element's outermost atom lies at a depth of 0.0 Å for Li and 0.6 Å for Pd", "note": "The lattice lengths are the unstrained crystal's, and the bare levels the strained film's.", "bare_work_function_eV": 3.71}, "fit": "7 cells of LiPd(10-11) on 4 of Tm(10-11), with [1-543] along [01-1-1], in 89.3 Å² and 124 atoms; the film is strained by −1.2% and −1.9% in the plane and +1.7% along its normal", "values": {"work_of_separation_J_per_m2": 2.82, "shortest_distance_across_A": 2.67, "contact_potential_eV": 0.36}, "standard_errors": {}, "definitions": {"work_of_separation_J_per_m2": "The energy to part the interface into two relaxed slabs, with the film still strained.", "shortest_distance_across_A": "The shortest distance between an atom of the substrate and one of the film.", "contact_potential_eV": "The film's work function less the substrate's, on the bare faces that join."}, "search": ["the learned potential PET-MAD, with D3's dispersion, relaxed 32 placings, and has a work of separation of 2.76 J/m² for this one", "Tm ends, before relaxing and in one cell of its face, in Tm, Tm at 0.4 Å, Tm at 2.7 Å", "LiPd ends, before relaxing and in one cell of its face, in Li, Pd at 0.3 Å, Li at 2.1 Å, Pd at 2.4 Å", "the potential has no spin, and was given Y in place of Tm"], "other_endings": [], "bonding": "shortest distance across 2.67 Å (Pd–Tm, the film's atom first); contacts within 1.17 times their covalent radii and 0.7 Å of both atoms' shortest: Pd–Tm 23.5 per nm² at 2.67–3.19 Å, Li–Tm 10.1 per nm² at 2.95–3.40 Å", "structure": {"cell_A": [[-5.322, 6.293, 0.0], [-8.87, -6.293, 0.0], [0.0, 0.0, 38.4]], "symbols": "Tm Tm Tm Tm Tm Tm Tm Tm Tm Tm Tm Tm Tm Tm Tm Tm Tm Tm Tm Tm Tm Tm Tm Tm Tm Tm Tm Tm Tm Tm Tm Tm Tm Tm Tm Tm Tm Tm Tm Tm Pd Li Pd Li Pd Li Pd Li Pd Li Pd Li Pd Li Pd Li Pd Li Pd Li Pd Li Pd Li Pd Li Pd Li Pd Li Pd Li Pd Li Pd Li Pd Li Pd Li Pd Li Pd Li Pd Li Pd Li Pd Li Pd Li Pd Li Pd Li Pd Li Pd Li Pd Li Pd Li Pd Li Pd Li Pd Li Pd Li Pd Li Pd Li Pd Li Pd Li Pd Li Pd Li", "substrate_atoms": 40, "positions_from_the_learned_potential_A": [[-10.64, 1.01, 7.01], [-5.32, -1.91, 7.45], [-8.87, 2.49, 9.67], [-3.55, -0.43, 10.14], [-5.32, -2.3, 12.51], [-8.87, 1.09, 12.96], [-3.54, -0.81, 15.37], [-5.29, -3.71, 15.73], [-8.89, 0.65, 18.36], [-3.57, -2.36, 18.61], [-7.09, 1.01, 7.01], [-7.1, 4.38, 7.45], [-5.32, 2.49, 9.67], [-5.32, 5.87, 10.14], [-7.1, 3.99, 12.51], [-5.32, 1.09, 12.96], [-5.32, 5.49, 15.37], [-7.12, 2.56, 15.79], [-5.31, 0.67, 18.12], [-5.26, 4.0, 18.54], [-3.54, 1.01, 7.01], [-12.42, -1.91, 7.45], [-10.64, -3.8, 9.67], [-10.65, -0.43, 10.14], [-3.55, 3.99, 12.51], [-1.77, 1.09, 12.96], [-10.63, -0.77, 15.35], [-3.55, 2.57, 15.72], [-1.77, 0.61, 18.28], [-10.67, -2.32, 18.54], [-8.86, -5.28, 7.01], [-8.87, -1.91, 7.45], [-7.09, -3.8, 9.67], [-7.1, -0.43, 10.14], [-8.87, -2.3, 12.51], [-12.42, 1.09, 12.96], [-7.11, -0.78, 15.29], [-8.89, -3.73, 15.72], [-12.41, 0.77, 18.15], [-7.13, -2.21, 18.4], [-8.85, -3.77, 31.37], [-2.47, 2.28, 31.39], [-10.22, -2.54, 29.37], [-3.83, 3.51, 29.13], [-2.42, 2.29, 27.3], [-9.25, -2.45, 27.02], [-3.76, 3.53, 25.18], [-10.26, -3.95, 25.07], [-9.38, -2.51, 23.14], [-11.82, -1.16, 23.0], [-11.32, -2.53, 21.03], [-8.93, -1.13, 21.13], [-9.1, -1.07, 31.37], [-11.59, -1.32, 31.39], [-10.48, 0.16, 29.37], [-12.95, -0.09, 29.13], [-11.54, -1.31, 27.3], [-9.5, 0.24, 27.02], [-12.86, -0.06, 25.17], [-10.53, -1.27, 25.07], [-9.63, 0.2, 23.19], [-11.89, 1.46, 22.68], [-11.04, 0.03, 20.44], [-9.09, 1.63, 21.26], [-13.92, -0.17, 31.37], [-2.22, -0.42, 31.39], [-1.1, 1.06, 29.37], [-3.58, 0.81, 29.13], [-2.17, -0.41, 27.3], [-9.0, -5.15, 27.02], [-3.48, 0.83, 25.18], [-1.18, -0.31, 25.07], [-9.02, -5.17, 23.15], [-2.7, 2.31, 23.06], [-1.76, 1.23, 20.91], [-8.53, -3.77, 20.93], [-4.54, 0.73, 31.37], [-7.03, 0.48, 31.39], [-5.92, 1.96, 29.37], [-8.39, 1.71, 29.13], [-6.98, 0.49, 27.3], [-4.94, 2.04, 27.02], [-8.31, 1.71, 25.14], [-6.04, 0.56, 25.09], [-5.12, 2.02, 23.31], [-7.4, 3.23, 22.71], [-6.91, 2.13, 20.0], [-4.92, 3.33, 21.33], [-4.8, 3.42, 31.37], [-7.28, 3.18, 31.39], [-6.17, 4.65, 29.37], [-3.32, -1.89, 29.13], [-7.24, 3.19, 27.3], [-5.2, 4.74, 27.02], [-3.24, -1.87, 25.15], [-6.32, 3.29, 25.06], [-5.36, 4.74, 23.25], [-2.38, -0.36, 22.92], [-7.02, 4.89, 20.53], [-13.63, -0.25, 21.09], [-4.29, -1.97, 31.37], [-6.78, -2.22, 31.39], [-5.66, -0.74, 29.37], [-8.14, -0.99, 29.13], [-6.73, -2.21, 27.3], [-4.69, -0.66, 27.02], [-8.06, -0.99, 25.12], [-5.77, -2.14, 25.04], [-4.85, -0.63, 23.26], [-7.15, 0.53, 22.79], [-6.43, -0.56, 20.44], [-4.28, 0.86, 21.12], [-9.36, 1.62, 31.37], [-11.85, 1.38, 31.39], [-5.41, -3.44, 29.37], [-7.89, -3.68, 29.13], [-11.8, 1.39, 27.3], [-9.76, 2.94, 27.02], [-7.78, -3.67, 25.12], [-10.83, 1.45, 25.03], [-9.85, 2.94, 23.22], [-6.86, -2.19, 22.67], [-5.76, -3.58, 20.24], [-4.24, -1.8, 21.31]], "relaxed_positions_A": [[-10.64, 1.01, 7.01], [-5.32, -1.91, 7.45], [-8.87, 2.49, 9.67], [-3.55, -0.43, 10.14], [-5.32, -2.3, 12.51], [-8.87, 1.09, 12.96], [-3.58, -0.78, 15.14], [-5.37, -3.71, 15.61], [-9.01, 0.64, 18.06], [-3.67, -2.15, 18.16], [-7.09, 1.01, 7.01], [-7.1, 4.38, 7.45], [-5.32, 2.49, 9.67], [-5.32, 5.87, 10.14], [-7.1, 3.99, 12.51], [-5.32, 1.09, 12.96], [-5.33, 5.48, 15.22], [-7.15, 2.57, 15.68], [-5.38, 0.75, 17.86], [-5.28, 4.1, 18.39], [-3.54, 1.01, 7.01], [-12.42, -1.91, 7.45], [-10.64, -3.8, 9.67], [-10.65, -0.43, 10.14], [-3.55, 3.99, 12.51], [-1.77, 1.09, 12.96], [-10.67, -0.82, 15.25], [-3.58, 2.58, 15.57], [-1.82, 0.63, 17.89], [-10.7, -2.43, 18.52], [-8.86, -5.28, 7.01], [-8.87, -1.91, 7.45], [-7.09, -3.8, 9.67], [-7.1, -0.43, 10.14], [-8.87, -2.3, 12.51], [-12.42, 1.09, 12.96], [-7.12, -0.79, 15.17], [-8.91, -3.71, 15.59], [-12.51, 0.76, 17.9], [-7.16, -2.13, 18.23], [-8.7, -3.8, 31.23], [-2.32, 2.25, 31.25], [-10.07, -2.57, 29.23], [-3.68, 3.48, 28.99], [-2.27, 2.26, 27.16], [-9.1, -2.49, 26.88], [-3.57, 3.5, 25.02], [-10.12, -4.02, 24.85], [-9.04, -2.5, 23.06], [-11.52, -1.14, 22.55], [-12.48, -2.67, 20.56], [-9.05, -1.17, 20.94], [-8.96, -1.1, 31.23], [-11.44, -1.35, 31.25], [-10.33, 0.13, 29.23], [-12.81, -0.12, 28.99], [-11.4, -1.34, 27.16], [-9.36, 0.21, 26.88], [-12.74, -0.11, 25.01], [-10.42, -1.29, 24.86], [-9.34, 0.2, 23.08], [-11.59, 1.46, 22.3], [-11.22, -0.2, 20.06], [-8.98, 1.6, 21.03], [-13.77, -0.21, 31.23], [-2.07, -0.45, 31.25], [-0.95, 1.02, 29.23], [-3.43, 0.78, 28.99], [-2.02, -0.44, 27.16], [-8.85, -5.18, 26.88], [-3.31, 0.8, 25.06], [-1.05, -0.42, 24.8], [-8.77, -5.16, 22.96], [-2.33, 2.61, 22.6], [-1.54, 1.68, 20.36], [-8.1, -3.78, 20.76], [-4.4, 0.69, 31.23], [-6.88, 0.45, 31.25], [-5.77, 1.92, 29.23], [-8.24, 1.68, 28.99], [-6.83, 0.46, 27.16], [-4.79, 2.01, 26.88], [-8.16, 1.7, 25.05], [-5.84, 0.54, 24.86], [-4.66, 2.01, 23.03], [-7.54, 3.8, 22.71], [-7.23, 2.37, 19.15], [-5.89, 2.96, 21.13], [-4.65, 3.39, 31.23], [-7.14, 3.15, 31.25], [-6.02, 4.62, 29.23], [-3.18, -1.92, 28.99], [-7.09, 3.16, 27.16], [-5.05, 4.71, 26.88], [-3.11, -1.9, 25.08], [-6.11, 3.19, 24.78], [-5.06, 4.68, 22.96], [-2.13, 0.04, 22.48], [-7.3, 5.14, 20.07], [-13.83, -0.25, 20.84], [-4.14, -2.0, 31.23], [-6.63, -2.25, 31.25], [-5.51, -0.77, 29.23], [-7.99, -1.02, 28.99], [-6.58, -2.24, 27.16], [-4.54, -0.69, 26.88], [-7.89, -1.0, 25.05], [-5.64, -2.15, 24.86], [-4.51, -0.67, 23.06], [-6.9, 0.76, 22.58], [-6.68, -0.22, 20.07], [-4.11, 0.82, 20.76], [-9.21, 1.59, 31.23], [-11.7, 1.35, 31.25], [-5.26, -3.47, 29.23], [-7.74, -3.72, 28.99], [-11.65, 1.36, 27.16], [-9.61, 2.91, 26.88], [-7.63, -3.71, 25.03], [-10.73, 1.39, 24.84], [-9.7, 2.89, 23.12], [-6.7, -1.96, 22.5], [-5.5, -3.88, 19.37], [-4.6, -1.95, 20.94]], "largest_force_eV_per_A": 0.045}, "notes_on_the_results": {"warnings": ["The joined cell has rearranged, moving an atom of Pd in LiPd by 2.9 Å, and another search could end elsewhere.", "The crystals have begun to react or mix, and the values include that. These atoms have lost at least half of their shortest bonds to their own crystal, and are bonded to the other: 1 Pd of LiPd (from Li to Tm)."]}, "run_times": ["structure search with the learned potential PET-MAD and D3 (124 atoms): 322 s on 16 vCPUs (AMD EPYC).", "r²SCAN+rVV10 relaxation of a slab in our DFT code, 3 runs (40 to 124 atoms): 49 to 1,066 s each on 16 vCPUs (Intel Xeon).", "r²SCAN+rVV10 single point of a slab in our DFT code, 3 runs (40 to 124 atoms): 77 to 615 s each on 16 vCPUs (Intel Xeon)."]}